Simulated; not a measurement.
{"formula": "Li4GeV2SiO10", "space_group": "P-4m2", "property": "effective masses", "method": {"name": "r²SCAN+U without spin–orbit coupling or phonons, as the bare bands' conductivity masses, averaged over each edge's carriers at 300 K", "program": "The DFT code and BoltzTraP2 26.3.1"}, "notes": ["A carrier's mass is the harmonic mean over directions.", "The distance to the next band is the least at one k-point, among the states within 0.1 eV of the edge.", "The masses are averaged over magnetic domains.", "The moments are held in their order, which a real crystal may have lost at 300 K. Another order, even of nearly the same energy, can halve or double a heavy mass.", "Values are capped at 50 mₑ. A heavier mass is only rough, and the interpolation's noise can make it far too light.", "These masses can depend strongly on the U, and with the same U two codes differed by a quarter in one of our tests. Real carriers in such a crystal may hop as small polarons, which are left out.", "The remaining notes are on the crystal's structure and ground state.", "r²SCAN+U can choose the wrong magnetic order, or give one to a crystal that really has none.", "A U can give moments to a compound with one d electron that really has none, as it does the metal SrVO₃, and VO₂, whose ions really pair."], "caution": "Some of these results are doubtful; see the notes after them.", "structure": {"cell": {"a": 6.42, "c": 4.488}, "sites": [["Li", "4h", 0.2447, 0.2447, 0], ["Ge", "1c", 0.5, 0.5, 0.5], ["V", "2g", 0, 0.5, 0.4104], ["Si", "1d", 0, 0, 0.5], ["O", "2g", 0, 0.5, 0.7751], ["O", "4j", 0.2048, 0, 0.7162], ["O", "4k", 0.2843, 0.5, 0.2628]], "relaxed_in": "r²SCAN+U (U = 1 eV on V)", "starting_structure": "a calculated one from the Materials Project"}, "values": {"electron_mass_mₑ": 5.4, "electron_masses_by_direction_mₑ": {"in the ab plane": 5.6, "along c": 5.1}, "electron_density_of_states_mass_mₑ": 4.4, "effective_density_of_conduction_states_at_300_K_per_cm3": 2.3e+20, "distance_to_the_next_conduction_band_of_its_spin_eV": 0.0, "hole_mass_mₑ": 46, "hole_masses_by_direction_mₑ": {"in the ab plane": "over 50", "along c": 37}, "hole_density_of_states_mass_mₑ": 21, "effective_density_of_valence_states_at_300_K_per_cm3": 2.4e+21, "distance_to_the_next_valence_band_of_its_spin_eV": 0.0}, "ground_state": {"method": "r²SCAN+U", "program": "dft", "energy_above_hull_meV_per_atom": 3, "magnetic_order": "antiferromagnetic"}, "notes_on_the_results": {"notes": ["Holes: 52 mₑ in the ab plane and 37.1 along c, with a harmonic mean of 45.6. Their density-of-states mass, with all bands and valleys, is 21.2 mₑ. At the edge's own wavevector, the next band of its spin lies 0.05 eV lower. Among the states within 0.1 eV of the edge, that vertical distance falls to zero.", "The gap of these bands, 2.15 eV, is well under HSE06's, 3.83, but HSE06 can overstate the gaps of such compounds, so either may be the nearer.", "The magnetic cell is twice as large as the crystal's primitive cell. That folds the bands, so the next band can be the same one, brought from another wavevector."], "on_the_method": {"known_error": "We have no test on magnets or on bands as narrow as its electrons' and holes', whose masses depend strongly on the functional and the U, and whose real carriers often hop as small polarons."}}, "run_times": {"this_property": ["r²SCAN+U single point with band energies, 5 runs (36 atoms, 96 k-points, spin-polarised): from 28 s (bands at 39 k-points) to 3.4 min (bands at 320 k-points) on 16 vCPUs, summing to 9.7 min.", "BoltzTraP2, band interpolation and Boltzmann transport (36 atoms, 12 bands, 235 irreducible k-points): 5 s on 4 vCPUs (AMD EPYC).", "Together these used 2.6 vCPU-hours."]}}